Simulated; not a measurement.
{"formula": "PbSO4", "space_group": "Pnma", "property": "relaxed structure and ground state", "method": {"name": "vdW-DF3-opt2", "program": "VASP 6.6.1", "in_general": "The crystal is relaxed with density functional theory in VASP, a plane-wave PAW code, using vdW-DF3-opt2, a nonlocal van der Waals functional, with spin. DFT starts from a learned potential's guess (PET-MAD or PET-OMat) where that lies near the starting structure, and from the starting structure too where the guess goes far. A few collinear magnetic orders are tried wherever a moment survives, and the relaxation keeps the starting symmetry unless such an order lowers it. All this is at 0 K, for perfectly ordered crystals, without zero-point energy, spin–orbit coupling or a Hubbard U. VASP gives the energies, forces and stresses, and our own optimiser moves the atoms and the cell, with the stress corrected for the finite cutoff.", "caveats": ["Spin–orbit coupling, which is left out, may narrow this gap. In our tests on 186 insulators with lead, pooled over methods from PBE and r²SCAN to hybrids and G₀W₀, it took 0.3 eV off the gap in the median, and up to 1.4."]}, "values": {"volume_Å3_per_atom": 13.26, "density_g_per_cm3": 6.33, "formation_energy_eV_per_atom": -1.561, "band_gap_eV": 4.1, "least_direct_gap_eV": 4.34, "magnetic_order": "none"}, "structure": {"cell": {"a": 8.446, "b": 5.408, "c": 6.968}, "sites": [["Pb", "4c", 0.1855, 0.25, 0.1659], ["S", "4c", 0.0648, 0.25, 0.6834], ["O", "4c", 0.1983, 0.25, 0.5428], ["O", "4c", 0.4079, 0.25, 0.9093], ["O", "8d", 0.0806, 0.0246, 0.8097]], "relaxed_in": "vdW-DF3-opt2", "starting_structure": "a measured one from the Crystallography Open Database", "before_relaxation": {"space_group": "Pnma", "cell": {"a": 8.48, "b": 5.398, "c": 6.958}, "sites": [["Pb", "4c", 0.1878, 0.25, 0.1672], ["S", "4c", 0.0638, 0.25, 0.6837], ["O", "4c", 0.1928, 0.25, 0.5474], ["O", "4c", 0.4079, 0.25, 0.9047], ["O", "8d", 0.0809, 0.0253, 0.809]]}}, "measured": ["Measured at an unlisted temperature: a = 8.480 Å, b = 5.398 Å and c = 6.958 Å (Antao, American Mineralogist, 2012; COD 9015524). The relaxed volume is 0.1% smaller. In the measured cell, the relaxed fractional coordinates put every atom within 0.06 Å of its measured place."], "notes_on_the_results": {"notes": ["Relaxed PbSO₄: space group Pnma, 24 atoms in the primitive cell, 13.26 Å³ per atom, 6.33 g/cm³", "Neighbours: Pb has 10 O at 2.59 to 3.00 Å [2 more O at 3.29 Å]. S has 4 O (1 at 1.47, 1 at 1.49 and 2 at 1.51 Å). O1 has 1 S at 1.49 Å and 3 Pb (1 at 2.63 and 2 at 3.00 Å). O2 has 1 S at 1.47 Å and 1 Pb at 2.59 Å (S–O–Pb 162°). O3 has 1 S at 1.51 Å and 3 Pb (1 at 2.67, 1 at 2.70 and 1 at 2.90 Å).", "Formation energy: −1.561 eV per atom, from fcc Pb (space group Fm-3m), orthorhombic S₈ (space group Fddd) and O₂ molecules.", "Magnetism: no moments survive from a start with parallel spins.", "Band gap (vdW-DF3-opt2): 4.10 eV, indirect, from a point near k = (0, 0.25, 0) to the zone-boundary point k = (0, 0.5, 0.5). The least direct gap is 4.34 eV, at the zone-boundary point k = (0, 0.5, 0.5). Spin–orbit coupling, which is left out, may narrow this gap. In our tests on 186 insulators with lead, pooled over methods from PBE and r²SCAN to hybrids and G₀W₀, it took 0.3 eV off the gap in the median, and up to 1.4. Here k is in the reciprocal axes of the conventional cell."]}, "run_times": {"this_calculation": ["VASP, vdW-DF3-opt2 single point (24 atoms, 16 k-points, spin-polarised, light settings): 2.7 min on 32 vCPUs (AMD EPYC).", "The learned potential PET-OMat, finite-difference Hessian to precondition DFT's relaxation, 2 runs (24 atoms): 9 to 11 s each on 4 vCPUs (Intel Xeon).", "VASP, vdW-DF3-opt2 relaxation, 2 runs (24 atoms): 5.0 min (16 k-points, 4 steps) and 6.7 min (72 k-points, 3 steps) on 32 vCPUs.", "VASP, vdW-DF3-opt2 single point with band energies (24 atoms, 36 k-points, bands at 80 k-points): 4.0 min on 32 vCPUs (Intel Xeon).", "Together these used 9.8 vCPU-hours."]}}